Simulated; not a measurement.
{"reaction": "TeHBr → TeH + Br", "what": "Loss of Br from bromohydridotellurium as a radical, in the gas", "about": "Each species is calculated as one uncharged molecule in vacuum, in its lowest form found, whatever its form in a real solid, liquid or vapour. Molecules are chosen to fill series, and some have never been made.", "series": ["Loss of Br from MHBr as a radical, in the gas", "Loss of X from TeHX as a radical, in the gas", "Loss of Br from TeBrZ as a radical, in the gas"], "method": {"program": "The DFT code, in Gaussian basis sets, with all electrons and scalar relativity (X2C).", "structures": "Shapes, conformers and spins were searched with the learned potential OrbMol-v2. The lowest few of each spin were then relaxed in PBE0-D3(BJ), which also gave the harmonic vibrations. That used x2c-TZVPPall on C and H, and the energies' basis on other atoms.", "energies": "Single points on those structures, each with a search for lower electronic states, in x2c-TZVPPall (quadruple zeta from K on) with added diffuse functions, and with no counterpoise correction. Open shells are unrestricted, and so is a singlet where that lowers it. Each species has the spin that is lowest in ωB97M-V, which is the main method. ωB97M(2) is a double hybrid.", "CCSD(T)": "On restricted Hartree–Fock orbitals, in x2c-TZVPPall, plus MP2's change on going to x2c-QZVPPall with added diffuse functions. Hf to Hg instead have cc-pwCVTZ-PP and cc-pwCVQZ-PP, with core potentials. The valence is correlated, with any shells just under it, and the rest is frozen. It isn't extrapolated to a complete basis.", "thermal_terms": "An ideal gas at 1 bar, of rigid rotors with PBE0-D3(BJ)'s unscaled harmonic vibrations. The entropy of modes under about 100 cm⁻¹ is damped by Grimme's formula. Only one conformer counts, so entropies and free energies of floppy molecules are rough. All the methods share these terms, and the spin–orbit shift.", "charges_and_bond_orders": "Intrinsic charges and spin populations come from the DFT code's own form of intrinsic atomic orbitals, and bond orders are Wiberg–Mayer indices in similar orbitals.", "spin_orbit_coupling": "Its shift is that of self-consistent two-component PBE0, in a triple-zeta basis with spin–orbit core potentials on heavy atoms. A light degenerate radical has its first-order lowering instead, and a free F, Cl or Br atom has its hydride's shift plus that lowering (an atom's from the DFT code's built-in PBE atom)."}, "check_against_measurements": "On 36 measured main-group bond enthalpies (nearly all to H, halogens or alkyls, and none of them to Ga or In), ωB97M-V is off by a mean of 10 kJ/mol (3.1%), and passes the marks that were set beforehand. Its changes between like molecules are 18% off, and 40 of the 40 clear ones have the right sign. The other methods' mean errors are PBE0-D3(BJ) 4.7% on 39, r²SCAN-D4 5.4% on 39, ωB97M(2) 3.3%, CCSD(T) 3.3% on 38. Cases that the two ωB97M functionals were probably fitted to don't count for those.", "check_of_the_search": "Of 139 random reactions that were searched again, with 2.5 times the effort and other random starts, 0 of 263 species and 2 of 32 saddles came out over 4 kJ/mol lower. The largest fall in a barrier was 41 kJ/mol (13%). The reaction enthalpies moved by a mean of 0.1 kJ/mol (0.04%). That leaves out 1 whose repeat hadn't ended.", "doubts": ["TeH has a degenerate ground state, whose spin–orbit lowering (about 22 kJ/mol to first order) is treated only roughly, and may be missed in part or wholly. Every method shares that error."], "products_less_reactants": {"enthalpy_at_298_K_kJ_per_mol": {"ωB97M-V": 189.7, "PBE0-D3(BJ)": 205.8, "r²SCAN-D4": 203.1, "ωB97M(2)": 200.9, "CCSD(T)": 196.2}, "agreement": "The 5 values agree on its sign. They span 16 kJ/mol, or 8% of ωB97M-V's.", "its_parts_kJ_per_mol": {"ωB97M-V electronic energy": 230.1, "spin–orbit shift": -38.4, "PBE0-D3(BJ) zero-point energy": -5.3, "heating to 298 K": 3.4}, "PBE0-D3(BJ)_entropy_at_298_K_J_per_mol_K": 104, "ωB97M-V_Gibbs_energy_at_1_bar_kJ_per_mol": {"298 K": 159, "500 K": 138, "700 K": 116}, "D3(BJ)_dispersion's_part_of_PBE0's_value_kJ_per_mol": 4.7}, "the_broken_bond_in_PBE0-D3(BJ)": {"ligand": "Br", "distances_Å": {"Te–Br": 2.485}, "bond_order": 0.95, "relaxed_force_constant_N_per_m": 205, "ligand's_intrinsic_charge_e": -0.24, "ligand's_Bader_charge_e": -0.35, "electronic_energy_to_part_the_unrelaxed_fragments_kJ_per_mol": 246, "their_relaxation_afterwards_kJ_per_mol": {"the rest": 0, "the ligand": 0}}, "ceilings_on_the_rate": {"method": "A rough ceiling, as no path was searched: the equilibrium constant, times the rate at which the two products would rejoin if every collision of hard spheres 5 Å across did so, and at most kT/h. A barrier to rejoining, a change of spin or the need to line up makes the real rate lower, perhaps by powers of ten. It's the forward rate alone, in the high-pressure limit, so a small molecule at a reactor's pressure can be far slower, and a surface far faster. The rates aren't checked against measurements, and an error of 10 kJ/mol changes one 8-fold at 300 °C. The methods share their entropies, whose error can be tenfold too, and isn't in the spread.", "200 °C": {"log10_of_the_rate_per_s": {"ωB97M-V": -5.8, "PBE0-D3(BJ)": -7.5, "r²SCAN-D4": -7.3, "ωB97M(2)": -7.0, "CCSD(T)": -6.5}, "spread_across_methods_in_powers_of_ten": 1.8, "in_ωB97M-V": {"set_by": "the products' parting", "ΔH_kJ_per_mol": 190, "log10_of_the_prefactor_of_exp(−ΔH/RT)_per_s": 15.2}}, "300 °C": {"log10_of_the_rate_per_s": {"ωB97M-V": -2.1, "PBE0-D3(BJ)": -3.6, "r²SCAN-D4": -3.4, "ωB97M(2)": -3.2, "CCSD(T)": -2.7}, "spread_across_methods_in_powers_of_ten": 1.5, "in_ωB97M-V": {"set_by": "the products' parting", "ΔH_kJ_per_mol": 191, "log10_of_the_prefactor_of_exp(−ΔH/RT)_per_s": 15.2}}, "400 °C": {"log10_of_the_rate_per_s": {"ωB97M-V": 0.4, "PBE0-D3(BJ)": -0.8, "r²SCAN-D4": -0.6, "ωB97M(2)": -0.5, "CCSD(T)": -0.1}, "spread_across_methods_in_powers_of_ten": 1.2, "in_ωB97M-V": {"set_by": "the products' parting", "ΔH_kJ_per_mol": 191, "log10_of_the_prefactor_of_exp(−ΔH/RT)_per_s": 15.2}}}, "species": [{"species": "TeHBr", "name": "bromohydridotellurium", "formula": "HBrTe", "spin": "singlet", "starts_relaxed": {"by the learned potential": 8, "by DFT, until clearly higher": 3}, "in_PBE0-D3(BJ)": {"bonds_to_the_centre": [{"ligand": "H", "count": 1, "distances_Å": {"Te–H": 1.661}, "bond_order": 0.98, "relaxed_force_constant_N_per_m": 270, "ligand's_intrinsic_charge_e": 0.0}, {"ligand": "Br", "count": 1, "distances_Å": {"Te–Br": 2.485}, "bond_order": 0.95, "relaxed_force_constant_N_per_m": 205, "ligand's_intrinsic_charge_e": -0.24}], "angles_degrees": {"Br–Te–H": [94]}, "centre's_charge_e": {"intrinsic": 0.24, "Bader": 0.56}, "dipole_moment_D": 1.44, "highest_filled_level_eV": -6.58, "orbital_gap_eV": 3.84, "zero_point_energy_kJ_per_mol": 18.2, "entropy_at_298_K_J_per_mol_K": 284, "strongest_harmonic_infrared_bands_[cm⁻¹,km/mol]": [[266, 9], [635, 6], [2141, 29]], "atoms_Å": "Te 0.000 0.000 0.000; H -0.346 -0.371 1.581; Br 2.053 -1.400 -0.051"}}, {"species": "TeH", "name": "tellurium monohydride", "formula": "HTe", "spin": "doublet", "⟨S²⟩_in_ωB97M-V": 0.753, "starts_relaxed": {"by the learned potential": 8, "by DFT, until clearly higher": 1}, "in_PBE0-D3(BJ)": {"bonds_to_the_centre": [{"ligand": "H", "count": 1, "distances_Å": {"Te–H": 1.659}, "bond_order": 1.0, "relaxed_force_constant_N_per_m": 273, "ligand's_intrinsic_charge_e": 0.0}], "centre's_charge_e": {"intrinsic": 0.0, "Bader": 0.21}, "centre's_intrinsic_spin_population": 1.03, "dipole_moment_D": 0.15, "highest_filled_level_eV": -6.45, "orbital_gap_eV": 2.22, "zero_point_energy_kJ_per_mol": 12.9, "entropy_at_298_K_J_per_mol_K": 213, "strongest_harmonic_infrared_bands_[cm⁻¹,km/mol]": [[2153, 36]], "atoms_Å": "Te 0.000 0.000 0.000; H -0.089 0.366 1.616"}}, {"species": "Br", "name": "bromine atom", "formula": "Br", "smiles": "[Br]", "spin": "doublet", "⟨S²⟩_in_ωB97M-V": 0.752}], "run_times": ["search over shapes, conformers and spins, with the learned potential OrbMol-v2, 2 runs (2 to 3 atoms): 10 to 18 s each on 4 vCPUs (AMD EPYC).", "PBE0-D3(BJ) relaxations and vibrations, in the DFT code, 3 runs (1 to 3 atoms): 7 to 80 s each on 4 vCPUs (AMD EPYC, Intel Xeon).", "single points in four functionals, with PBE0's charges and bond orders, in the DFT code, 3 runs (1 to 3 atoms): 10 to 44 s each on 4 vCPUs (AMD EPYC, Intel Xeon).", "PBE0 single points without and with spin–orbit coupling, in the DFT code, 3 runs (2 to 3 atoms): 3 to 6 s each on 4 vCPUs (AMD EPYC).", "CCSD(T) in a triple-zeta basis, and MP2 in a quadruple-zeta one, in the DFT code (3 atoms): 7 s on 8 vCPUs (AMD EPYC).", "CCSD(T) in a triple-zeta basis, and MP2 in a quadruple-zeta one, in the DFT code, 2 runs (1 to 2 atoms): 4 to 5 s each on 4 vCPUs (AMD EPYC).", "PBE0-D3(BJ) single points of the two unrelaxed fragments, in the DFT code (2 atoms): 4 s on 4 vCPUs (AMD EPYC)."]}